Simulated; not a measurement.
{"subject": "A step of wet etching: the P–O bond of PO(OH)₂–OPO(OH)₂, attacked in water by F⁻, with 3 further water molecules", "context": "The cluster is a free molecule that stands for one site of phosphosilicate glass, with no lattice to hold it. The etchant is met in ammonium fluoride and buffered HF. Clusters and etchants are crossed systematically, so this needn't be a workable etch, and one step's rate isn't a film's etch rate.", "cluster_smiles": "O=P(O)(O)[O:2][P:1](=O)(O)O", "etchant_smiles": "[F-:3]", "numbered_atoms": "1 is the centre, 2 leaves it, and 3 or an atom like it attacks. Protons on N, O, S and halogens are free to move, so the names are of the starting forms.", "total_charge": -1, "method": {"search": "A learned potential (OrbMol-v2), with a correction for the solvent that we fitted to DFT, searched at random for the complexes, intermediates and saddles, with protons passing directly or by way of the other molecules. It kept only paths on which the named etchant breaks the named bond, though a water may bind the centre too, and which leave the cluster's other bonds whole. So an attack by another of the molecules, on another bond or on a capping group may be faster. Most of that search ran on a quicker network that we taught to copy the potential, which then refined the lowest. All structures are closed shells, so no path by way of radicals, or of the solid's own electrons and holes, was searched.", "structures_and_vibrations": "B3LYP-D4 in PySCF, in a C-PCM continuum of water with SMD's radii (but at least 2 Å for metals), then converged the lowest candidates, followed each saddle downhill to both its ends by relaxations in short steps, and gave the vibrations, by differences of its forces. Its basis is def2-SVP on H to F, and def2-TZVP on heavier atoms without the main groups' f functions, with diffuse functions on N, chalcogens and halogens. Every structure, vibration and energy here is from DFT or beyond. ", "energies": "Final energies are single points by PySCF, in the def2-TZVPD basis with density fitting, in SMD's continuum of water at 25 °C, with SMD18's radii for Br and I and at least 2 Å for each metal. Elements past Kr have def2's scalar-relativistic core potentials, and there is no other relativity, no spin–orbit coupling and no counterpoise correction. The second continuum is C-PCM, with 1.2 times the van der Waals radii (1.32 Å for H, and at least 2.4 Å for metals) and no surface tensions. The values in a vacuum are on the same structures. There most ions with two or more negative charges don't bind their last electrons, which only the basis holds in. CCSD(T) is a composite estimate of its basis limit in a vacuum, with ωB97M-V's solvation energy added: Hartree–Fock in quadruple zeta, MP2's correlation extrapolated from triple and quadruple zeta (both by PySCF), and Psi4's DLPNO-CCSD(T) less its local MP2 in triple zeta, with its normal cut-offs, but for a tight one on pairs and looser ones on triples. The bases are jun-cc-pV(n+d)Z for H, B to F and Al to Cl, cc-pwCVnZ for the d block, and aug-cc-pwCVnZ less its highest diffuse shell for the heavier p block, with core potentials from Cu on. The d block's outer cores and the heavier p block's d shells are correlated, and other cores are frozen. On 14 small reactions of ours, the local approximation was 0.014 eV (0.6% of their mean size) from canonical CCSD(T) on average, and at most 0.04 eV (3%), and bound every complex a little too weakly.", "charges_and_bond_orders": "Charges, Wiberg's bond orders (both in intrinsic atomic orbitals) and frontier levels are ωB97M-V's in SMD. Atoms are numbered by their lines in that point's own structure, and angles are in degrees.", "free_energies": "A free energy adds to each method's energy the zero-point and thermal terms of a rigid rotor and harmonic oscillator, with Grimme's free-rotor entropy for soft modes, at 1 mol/L. Each state is the lowest arrangement that was found for it, with no symmetry number or entropy of conformers, so values are for one bond. Changes of conformer and of hydrogen bonds, the moves of protons away from an intermediate's centre or within the reactants' and products' complexes, and a metal's uptake of water are all taken to be fast.", "barriers_and_rates": "The barrier is the largest rise in free energy along the path, from the separate reactants, their complex, or any intermediate that is reached before that rise's top. B3LYP-D4, with estimated thermal terms, judges which minima off the path are so reached. But where such a minimum seemed deep enough to raise the barrier, and its way in lay within about 30 kJ/mol of that top, ωB97M-V at 25 °C settles it for all methods. Every method's barrier is along the path that is lowest by ωB97M-V, which needn't be its own lowest. Rates are Eyring's, with no tunnelling or recrossing. The continuum is that of pure water at 25 °C at every temperature, which is a rough stand-in for a hot or concentrated bath, and its own entropy is counted in the energy. Bringing molecules together costs a gas's entropy here, so a barrier from the separate reactants probably grows too fast with temperature, by roughly 15 kJ/mol in 100 K, and these rates give no reliable activation energy."}, "known_errors": "These calculations missed their check against measurements, in every method. On 31 measured rates of molecules in water, ωB97M-V's barriers are 13 kJ/mol (17%) off on average, which is over a hundredfold in rate. It orders 49 of 53 clearly different pairs of molecules' rates rightly, but its differences are about as far off as the measured ones are large. Against 19 etch rates of Si, Ge and their compounds, each taken as one site's barrier, it's 27 kJ/mol (30%) off, and orders only 16 of 21 clear pairs rightly, so it doesn't predict selectivities. Its 22 activation energies are 30 kJ/mol (51%) too low on average. No molecule tested an oxidation, fluoride's attack on Si, or any bond of Si or Ge but Si–O, and nothing tested HfO₂, ZrO₂, a low-k film or any III–V compound but AlN. For 11 hydrolyses on phosphorus, ωB97M-V's barriers are 12 kJ/mol (12%) off on average. In our own tests, three new searches in place of the one, with an earlier and less thorough way of following them up, moved 102 barriers by 4 kJ/mol (6%) on average, 13 of them by over 10, and by at most 26. Converging and vibrating the structures again in a triple-zeta basis on every atom moved 21 smaller cases' barriers by 1.2 kJ/mol (1.4%) on average, and by at most 4. The forces leave out the grid's response. Adding it, on a finer grid, moved 34 structures' free energies by 0.3 kJ/mol on average (0.4% of a typical barrier), and by at most 3.", "separate_reactants": {"about": "The zero of every level is the cluster alone at 1 mol/L, and the etchant together with its waters at 1 mol/L, each in the continuum.", "cluster": {"centre": "P6", "centre's_charge": 2.28, "centre's_neighbours": [{"atoms": "P6–O5", "group": "O(P), which leaves", "length_ang": 1.608, "bond_order": 0.7, "charge": -0.93, "hydrogen_bonds_accepted": 0}, {"atoms": "P6–O7", "group": "O", "length_ang": 1.475, "bond_order": 1.2, "charge": -1.03, "hydrogen_bonds_accepted": 1, "angle_from_the_leaving_atom": 110}, {"atoms": "P6–O8", "group": "OH", "length_ang": 1.564, "bond_order": 0.82, "charge": -0.83, "hydrogen_bonds_accepted": 0, "angle_from_the_leaving_atom": 106}, {"atoms": "P6–O9", "group": "OH", "length_ang": 1.561, "bond_order": 0.82, "charge": -0.83, "hydrogen_bonds_accepted": 0, "angle_from_the_leaving_atom": 104}], "highest_filled_eV": -11.633, "lowest_empty_eV": 0.634}, "etchant_with_its_waters": {"molecules": "F⁻ + 3 H₂O", "highest_filled_eV": -11.043, "imaginary_modes_counted_as_real_per_cm": ["44i"]}}, "mechanism": "associative: the centre takes a new group, and the bond breaks afterwards", "lowest_path_found": [{"point": "the reactants' complex", "molecules": "H₃P₂O₇⁻ + HF + 3 H₂O", "free_energy_at_25_C_kJ_per_mol": {"ωB97M-V": -56.4, "PBE0-D3(BJ)": -68.0, "r²SCAN-D4": -70.6, "LC-ωPBE-D3(BJ)": -56.7, "ωB97M-V in C-PCM": -60.0}, "energy_without_thermal_terms_by_ωB97M-V_kJ_per_mol": -130.8, "centre": "P6", "centre's_charge": 2.25, "centre's_neighbours": [{"atoms": "P6–O5", "group": "O(P), which leaves", "length_ang": 1.629, "bond_order": 0.65, "charge": -0.95, "hydrogen_bonds_accepted": 0}, {"atoms": "P6–O7", "group": "O", "length_ang": 1.497, "bond_order": 1.07, "charge": -1.03, "hydrogen_bonds_accepted": 2, "angle_from_the_leaving_atom": 110}, {"atoms": "P6–O8", "group": "O", "length_ang": 1.506, "bond_order": 1.03, "charge": -1.01, "hydrogen_bonds_accepted": 1, "angle_from_the_leaving_atom": 104}, {"atoms": "P6–O9", "group": "OH", "length_ang": 1.574, "bond_order": 0.8, "charge": -0.89, "hydrogen_bonds_accepted": 0, "angle_from_the_leaving_atom": 104}]}, {"point": "saddle 1", "what": "Between the two ends of its descents, P6–F10 forms and H16 moves from F10 to O8.", "unstable_mode_per_cm": "178i", "that_mode_mostly_changes": ["P6–F10"], "free_energy_at_25_C_kJ_per_mol": {"ωB97M-V": 31.1, "PBE0-D3(BJ)": 30.2, "r²SCAN-D4": 20.8, "LC-ωPBE-D3(BJ)": 36.4, "ωB97M-V in C-PCM": 28.6}, "energy_without_thermal_terms_by_ωB97M-V_kJ_per_mol": -51.6, "centre": "P6", "centre's_charge": 2.23, "centre's_neighbours": [{"atoms": "P6–O5", "group": "O(P), which leaves", "length_ang": 1.684, "bond_order": 0.58, "charge": -0.96, "hydrogen_bonds_accepted": 0}, {"atoms": "P6–O7", "group": "O", "length_ang": 1.501, "bond_order": 1.07, "charge": -1.01, "hydrogen_bonds_accepted": 2, "angle_from_the_leaving_atom": 102}, {"atoms": "P6–O8", "group": "OH", "length_ang": 1.598, "bond_order": 0.79, "charge": -0.83, "hydrogen_bonds_accepted": 0, "angle_from_the_leaving_atom": 89}, {"atoms": "P6–O9", "group": "OH", "length_ang": 1.579, "bond_order": 0.83, "charge": -0.85, "hydrogen_bonds_accepted": 0, "angle_from_the_leaving_atom": 93}, {"atoms": "P6–F10", "group": "F", "length_ang": 1.996, "bond_order": 0.29, "charge": -0.69, "hydrogen_bonds_accepted": 1, "angle_from_the_leaving_atom": 168}], "other_changing_bonds": [{"atoms": "F10–H16", "length_ang": 1.934, "bond_order": 0.03}]}, {"point": "intermediate 1", "what": "an adduct", "molecules": "H₄P₂O₇F⁻ + 3 H₂O", "free_energy_at_25_C_kJ_per_mol": {"ωB97M-V": 3.3, "PBE0-D3(BJ)": -0.4, "r²SCAN-D4": -6.8, "LC-ωPBE-D3(BJ)": 6.5, "ωB97M-V in C-PCM": -4.2}, "energy_without_thermal_terms_by_ωB97M-V_kJ_per_mol": -80.3, "centre": "P6", "centre's_charge": 2.24, "centre's_neighbours": [{"atoms": "P6–O5", "group": "O(P), which leaves", "length_ang": 1.82, "bond_order": 0.46, "charge": -0.99, "hydrogen_bonds_accepted": 0}, {"atoms": "P6–O7", "group": "O", "length_ang": 1.518, "bond_order": 1.02, "charge": -1.01, "hydrogen_bonds_accepted": 2, "angle_from_the_leaving_atom": 95}, {"atoms": "P6–O8", "group": "OH", "length_ang": 1.61, "bond_order": 0.77, "charge": -0.84, "hydrogen_bonds_accepted": 0, "angle_from_the_leaving_atom": 84}, {"atoms": "P6–O9", "group": "OH", "length_ang": 1.582, "bond_order": 0.82, "charge": -0.86, "hydrogen_bonds_accepted": 0, "angle_from_the_leaving_atom": 90}, {"atoms": "P6–F10", "group": "F", "length_ang": 1.702, "bond_order": 0.49, "charge": -0.62, "hydrogen_bonds_accepted": 0, "angle_from_the_leaving_atom": 171}]}, {"point": "saddle 2", "what": "Between the two ends of its descents, P6–O5 breaks, H17 moves from O9 to O11 and H19 moves from O11 to O1.", "unstable_mode_per_cm": "138i", "that_mode_mostly_changes": ["O5–P6"], "free_energy_at_25_C_kJ_per_mol": {"ωB97M-V": 7.1, "PBE0-D3(BJ)": 6.0, "r²SCAN-D4": -2.7, "LC-ωPBE-D3(BJ)": 15.2, "ωB97M-V in C-PCM": 1.9}, "energy_without_thermal_terms_by_ωB97M-V_kJ_per_mol": -74.7, "centre": "P6", "centre's_charge": 2.27, "centre's_neighbours": [{"atoms": "P6–O5", "group": "O(P), which leaves", "length_ang": 2.115, "bond_order": 0.26, "charge": -1.05, "hydrogen_bonds_accepted": 0}, {"atoms": "P6–O7", "group": "O", "length_ang": 1.499, "bond_order": 1.08, "charge": -1.0, "hydrogen_bonds_accepted": 2, "angle_from_the_leaving_atom": 89}, {"atoms": "P6–O8", "group": "OH", "length_ang": 1.595, "bond_order": 0.79, "charge": -0.83, "hydrogen_bonds_accepted": 0, "angle_from_the_leaving_atom": 79}, {"atoms": "P6–O9", "group": "OH", "length_ang": 1.558, "bond_order": 0.87, "charge": -0.86, "hydrogen_bonds_accepted": 0, "angle_from_the_leaving_atom": 86}, {"atoms": "P6–F10", "group": "F", "length_ang": 1.641, "bond_order": 0.55, "charge": -0.58, "hydrogen_bonds_accepted": 0, "angle_from_the_leaving_atom": 171}], "other_changing_bonds": [{"atoms": "O9–H17", "length_ang": 1.023, "bond_order": 0.65}, {"atoms": "O11–H17", "length_ang": 1.561, "bond_order": 0.17}]}, {"point": "the products' complex", "molecules": "H₃PO₄ + HPO₃F⁻ + 3 H₂O", "free_energy_at_25_C_kJ_per_mol": {"ωB97M-V": -79.9, "PBE0-D3(BJ)": -90.0, "r²SCAN-D4": -93.8, "LC-ωPBE-D3(BJ)": -76.4, "ωB97M-V in C-PCM": -84.9}, "energy_without_thermal_terms_by_ωB97M-V_kJ_per_mol": -156.2, "centre": "P6", "centre's_charge": 2.29, "centre's_neighbours": [{"atoms": "P6–O5", "group": "OH(P), which leaves", "length_ang": 3.576, "bond_order": 0, "charge": -0.89, "hydrogen_bonds_accepted": 0}, {"atoms": "P6–O7", "group": "O", "length_ang": 1.504, "bond_order": 1.04, "charge": -1.02, "hydrogen_bonds_accepted": 2}, {"atoms": "P6–O8", "group": "OH", "length_ang": 1.572, "bond_order": 0.81, "charge": -0.89, "hydrogen_bonds_accepted": 0}, {"atoms": "P6–O9", "group": "O", "length_ang": 1.496, "bond_order": 1.09, "charge": -1.05, "hydrogen_bonds_accepted": 1}, {"atoms": "P6–F10", "group": "F", "length_ang": 1.586, "bond_order": 0.6, "charge": -0.55, "hydrogen_bonds_accepted": 0}]}], "barrier": {"at_25_C_kJ_per_mol": {"ωB97M-V": 87.5, "PBE0-D3(BJ)": 98.3, "r²SCAN-D4": 91.5, "LC-ωPBE-D3(BJ)": 93.1, "ωB97M-V in C-PCM": 88.6}, "range_over_the_methods_kJ_per_mol": 10.8, "that_range_as_percent_of_ωB97M-V's_barrier": 12, "by_ωB97M-V_it_runs": "from the reactants' complex to saddle 1", "its_parts_by_ωB97M-V_kJ_per_mol": {"energy_in_a_vacuum": 101.8, "the_continuum": -22.6, "zero_point_energy": 4.7, "thermal_enthalpy": -1.8, "minus_T_times_entropy": 5.4}, "the_same_rise_by_the_structures'_B3LYP-D4_kJ_per_mol": 108.6}, "rates": [{"celsius": 25, "barrier_by_ωB97M-V_kJ_per_mol": 87.5, "log10_of_the_rate_per_second_with_1_mol_per_L_of_etchant": {"ωB97M-V": -2.5, "PBE0-D3(BJ)": -4.4, "r²SCAN-D4": -3.2, "LC-ωPBE-D3(BJ)": -3.5, "ωB97M-V in C-PCM": -2.7}, "log10_of_the_dilute_rate_constant_from_the_separate_reactants_by_ωB97M-V_L_per_mol_s": 7.3}, {"celsius": 80, "barrier_by_ωB97M-V_kJ_per_mol": 88.3, "log10_of_the_rate_per_second_with_1_mol_per_L_of_etchant": {"ωB97M-V": -0.2, "PBE0-D3(BJ)": -1.8, "r²SCAN-D4": -0.8, "LC-ωPBE-D3(BJ)": -1.0, "ωB97M-V in C-PCM": -0.3}}], "another_path": {"mechanism": "dissociative: the bond breaks before the new group binds", "points": ["the reactants' complex", {"point": "held point 1", "what": "No lower saddle was found for this part, in which P6–O5 breaks. In its place this is the structure relaxed with O5–P6 held apart, from which DFT falls to the bonded side when it's let go.", "force_left_on_that_bond_eV_per_ang": 0.01, "free_energy_at_25_C_kJ_per_mol": {"ωB97M-V": 66.0, "PBE0-D3(BJ)": 51.1, "r²SCAN-D4": 42.3, "LC-ωPBE-D3(BJ)": 75.3, "ωB97M-V in C-PCM": 60.1}, "energy_without_thermal_terms_by_ωB97M-V_kJ_per_mol": -2.1, "centre": "P6", "centre's_charge": 2.16, "centre's_neighbours": [{"atoms": "P6–O5", "group": "O(P), which leaves", "length_ang": 3.33, "bond_order": 0, "charge": -1.04, "hydrogen_bonds_accepted": 1}, {"atoms": "P6–O7", "group": "O", "length_ang": 1.491, "bond_order": 1.15, "charge": -0.97, "hydrogen_bonds_accepted": 2, "angle_from_the_leaving_atom": 77}, {"atoms": "P6–O8", "group": "O", "length_ang": 1.484, "bond_order": 1.2, "charge": -0.99, "hydrogen_bonds_accepted": 1, "angle_from_the_leaving_atom": 78}, {"atoms": "P6–O9", "group": "O", "length_ang": 1.474, "bond_order": 1.27, "charge": -1.01, "hydrogen_bonds_accepted": 0, "angle_from_the_leaving_atom": 116}]}, {"point": "intermediate 2", "what": "an intermediate with the bond broken and nothing in its place", "molecules": "H₂PO₄⁻ + PO₃⁻ + HF + H₃O⁺ + 2 H₂O", "free_energy_at_25_C_kJ_per_mol": {"ωB97M-V": 62.8, "PBE0-D3(BJ)": 46.3, "r²SCAN-D4": 38.0, "LC-ωPBE-D3(BJ)": 71.7, "ωB97M-V in C-PCM": 58.6}, "energy_without_thermal_terms_by_ωB97M-V_kJ_per_mol": -2.1, "centre": "P6", "centre's_charge": 2.18, "centre's_neighbours": [{"atoms": "P6–O5", "group": "O(P), which leaves", "length_ang": 4.266, "bond_order": 0, "charge": -1.04, "hydrogen_bonds_accepted": 1}, {"atoms": "P6–O7", "group": "O", "length_ang": 1.474, "bond_order": 1.28, "charge": -1.01, "hydrogen_bonds_accepted": 0, "angle_from_the_leaving_atom": 151}, {"atoms": "P6–O8", "group": "O", "length_ang": 1.485, "bond_order": 1.19, "charge": -0.98, "hydrogen_bonds_accepted": 1, "angle_from_the_leaving_atom": 72}, {"atoms": "P6–O9", "group": "O", "length_ang": 1.488, "bond_order": 1.16, "charge": -0.97, "hydrogen_bonds_accepted": 2, "angle_from_the_leaving_atom": 56}]}, {"point": "saddle 3", "what": "Between the two ends of its descents, H15 moves from O13 to O5.", "unstable_mode_per_cm": "505i", "that_mode_mostly_changes": ["O5–H15", "O13–H15"], "free_energy_at_25_C_kJ_per_mol": {"ωB97M-V": 63.2, "PBE0-D3(BJ)": 46.0, "r²SCAN-D4": 36.7, "LC-ωPBE-D3(BJ)": 71.4, "ωB97M-V in C-PCM": 57.0}, "energy_without_thermal_terms_by_ωB97M-V_kJ_per_mol": 3.2, "centre": "P6", "centre's_charge": 2.17, "centre's_neighbours": [{"atoms": "P6–O5", "group": "O(P), which leaves", "length_ang": 3.989, "bond_order": 0, "charge": -0.98, "hydrogen_bonds_accepted": 1}, {"atoms": "P6–O7", "group": "O", "length_ang": 1.484, "bond_order": 1.2, "charge": -0.98, "hydrogen_bonds_accepted": 1, "angle_from_the_leaving_atom": 67}, {"atoms": "P6–O8", "group": "O", "length_ang": 1.473, "bond_order": 1.28, "charge": -1.01, "hydrogen_bonds_accepted": 0, "angle_from_the_leaving_atom": 143}, {"atoms": "P6–O9", "group": "O", "length_ang": 1.49, "bond_order": 1.15, "charge": -0.97, "hydrogen_bonds_accepted": 2, "angle_from_the_leaving_atom": 65}], "other_changing_bonds": [{"atoms": "O5–H15", "length_ang": 1.227, "bond_order": 0.4}, {"atoms": "O13–H15", "length_ang": 1.184, "bond_order": 0.44}]}, {"point": "intermediate 3", "what": "an intermediate with the bond broken and nothing in its place", "molecules": "H₃PO₄ + PO₃⁻ + HF + 3 H₂O", "free_energy_at_25_C_kJ_per_mol": {"ωB97M-V": 59.3, "PBE0-D3(BJ)": 46.0, "r²SCAN-D4": 39.1, "LC-ωPBE-D3(BJ)": 70.1, "ωB97M-V in C-PCM": 48.4}, "energy_without_thermal_terms_by_ωB97M-V_kJ_per_mol": -4.7, "centre": "P6", "centre's_charge": 2.17, "centre's_neighbours": [{"atoms": "P6–O5", "group": "OH(P), which leaves", "length_ang": 4.031, "bond_order": 0, "charge": -0.91, "hydrogen_bonds_accepted": 0}, {"atoms": "P6–O7", "group": "O", "length_ang": 1.49, "bond_order": 1.15, "charge": -0.97, "hydrogen_bonds_accepted": 2, "angle_from_the_leaving_atom": 65}, {"atoms": "P6–O8", "group": "O", "length_ang": 1.485, "bond_order": 1.19, "charge": -0.98, "hydrogen_bonds_accepted": 1, "angle_from_the_leaving_atom": 65}, {"atoms": "P6–O9", "group": "O", "length_ang": 1.473, "bond_order": 1.28, "charge": -1.0, "hydrogen_bonds_accepted": 0, "angle_from_the_leaving_atom": 145}]}, {"point": "held point 2", "what": "No lower saddle was found for this part, in which P6–F10 forms, H15 moves from O5 to O7 and H21 moves from F10 to O4. In its place this is the structure relaxed with P6–F10 held apart, from which DFT falls to the bonded side when it's let go.", "force_left_on_that_bond_eV_per_ang": 0.07, "free_energy_at_25_C_kJ_per_mol": {"ωB97M-V": 58.0, "PBE0-D3(BJ)": 46.4, "r²SCAN-D4": 36.9, "LC-ωPBE-D3(BJ)": 68.3, "ωB97M-V in C-PCM": 48.9}, "energy_without_thermal_terms_by_ωB97M-V_kJ_per_mol": -3.9, "note": "By ωB97M-V, with the thermal terms, it lies under a neighbouring minimum, and so is no barrier from that side.", "centre": "P6", "centre's_charge": 2.16, "centre's_neighbours": [{"atoms": "P6–O5", "group": "OH(P), which leaves", "length_ang": 3.679, "bond_order": 0, "charge": -0.88, "hydrogen_bonds_accepted": 0}, {"atoms": "P6–O7", "group": "O", "length_ang": 1.488, "bond_order": 1.16, "charge": -0.99, "hydrogen_bonds_accepted": 1, "angle_from_the_leaving_atom": 35}, {"atoms": "P6–O8", "group": "O", "length_ang": 1.476, "bond_order": 1.26, "charge": -1.02, "hydrogen_bonds_accepted": 0, "angle_from_the_leaving_atom": 145}, {"atoms": "P6–O9", "group": "O", "length_ang": 1.483, "bond_order": 1.2, "charge": -0.99, "hydrogen_bonds_accepted": 1, "angle_from_the_leaving_atom": 90}, {"atoms": "P6–F10", "group": "FH", "length_ang": 3.238, "bond_order": 0, "charge": -0.57, "hydrogen_bonds_accepted": 1, "angle_from_the_leaving_atom": 63}]}, "the products' complex"], "barrier_at_25_C_kJ_per_mol": {"ωB97M-V": 122.4, "PBE0-D3(BJ)": 119.2, "r²SCAN-D4": 112.9, "LC-ωPBE-D3(BJ)": 132.0, "ωB97M-V in C-PCM": 120.1}}, "net_reaction": {"about": "That bond's reaction with the neutral reagent, between separate molecules in the continuum with no explicit water, each at 1 mol/L but for water, which is pure. Against eight measured equilibria, ωB97M-V's net reactions are 28 kJ/mol (109%) too favourable for the four in which HF replaces a borate's OH, and 6 (47%) off on average for the rest. Against the NBS tables (Wagman et al., J. Phys. Chem. Ref. Data 11, Suppl. 2, 1982), ωB97M-V in SMD hydrates a lone HF 14 kJ/mol (43%) too weakly, and a water 4 kJ/mol (16%) too strongly, which by itself makes the side with HF too high.", "smiles": "F + O=P(O)(O)OP(=O)(O)O >> O=P(O)(O)F + O=P(O)(O)O", "free_energy_at_25_C_kJ_per_mol": {"ωB97M-V": -36.3, "PBE0-D3(BJ)": -32.7, "r²SCAN-D4": -38.3, "LC-ωPBE-D3(BJ)": -32.3, "CCSD(T)": -33.8, "ωB97M-V in C-PCM": -29.7}, "energy_without_thermal_terms_by_ωB97M-V_kJ_per_mol": -26.4}, "other_saddles_or_held_points": {"about": "These are the structures' own B3LYP-D4 energies, with no thermal terms, above the reactants' complex. None is on the paths above.", "list": [{"between": ["the products' complex", "an adduct"], "is_a_saddle": true, "energy_kJ_per_mol": 83.7, "changing_bonds_ang": ["O–H 1.18", "O–P 1.84", "O–H 1.23"]}, {"between": ["intermediate 1", "an adduct"], "is_a_saddle": true, "energy_kJ_per_mol": 87.9, "changing_bonds_ang": ["O–H 1.21", "O–H 1.20"]}, {"between": ["the reactants' complex", "an adduct"], "is_a_saddle": true, "energy_kJ_per_mol": 110.5, "changing_bonds_ang": ["P–F 2.15", "F–H 1.84"]}]}, "starts_in_the_search": 9477, "series": ["PO(OH)₂ bound to a bridge, in which what changes is the group that leaves", "PO(OH)₂–OPO(OH)₂ with each etchant"], "structures_ang": {"the separate cluster": ["O -0.578 -0.201 -2.831", "P -0.527 -0.591 -1.422", "O -1.916 -0.694 -0.712", "O 0.151 -1.978 -1.102", "O 0.312 0.488 -0.564", "P 0.340 0.759 1.021", "O -0.863 0.176 1.643", "O 1.729 0.255 1.533", "O 0.574 2.297 1.148", "H -1.868 -0.530 0.266", "H 1.006 -2.145 -1.539", "H 1.813 -0.707 1.668", "H -0.173 2.870 0.891"], "the reactants' complex": ["O 1.755 0.798 -2.425", "P 0.884 1.118 -1.280", "O 1.711 1.513 -0.014", "O -0.145 2.249 -1.601", "O -0.011 -0.153 -0.888", "P -0.613 -0.831 0.465", "O -1.319 0.208 1.279", "O -1.437 -1.987 -0.036", "O 0.662 -1.307 1.256", "F -0.465 -3.905 -1.119", "O 0.382 2.198 2.070", "O -2.229 2.343 -0.120", "O 1.969 -3.182 -0.012", "H 1.202 1.856 0.810", "H -0.993 2.312 -1.020", "H -0.890 -3.090 -0.668", "H 1.212 -2.019 0.786", "H -0.327 1.522 1.938", "H -0.060 3.056 1.973", "H -2.054 1.539 0.432", "H -3.034 2.146 -0.623", "H 2.572 -2.812 -0.676", "H 1.230 -3.571 -0.527"], "saddle 1": ["O 1.537 2.114 -2.632", "P 0.745 1.806 -1.424", "O 1.649 1.849 -0.141", "O -0.439 2.820 -1.234", "O 0.070 0.383 -1.513", "P -0.225 -0.940 -0.515", "O -0.980 -0.308 0.618", "O -1.000 -1.639 -1.724", "O 1.312 -1.265 -0.362", "F -0.540 -2.722 0.327", "O 0.480 1.409 2.124", "O -2.382 1.933 0.200", "O 1.810 -3.317 1.274", "H 1.197 1.742 0.766", "H -1.233 2.504 -0.669", "H -1.284 -2.530 -1.448", "H 1.560 -2.028 0.237", "H -0.138 0.744 1.731", "H -0.083 2.145 2.409", "H -1.981 1.040 0.369", "H -3.174 1.766 -0.334", "H 2.249 -4.066 0.842", "H 0.849 -3.440 1.099"], "intermediate 1": ["O 1.343 1.014 -2.489", "P 0.456 1.017 -1.292", "O 1.127 1.702 -0.036", "O -0.856 1.815 -1.626", "O 0.038 -0.405 -0.828", "P 0.323 -1.415 0.659", "O 0.735 -0.244 1.533", "O -1.229 -1.806 0.483", "O 1.393 -2.274 -0.130", "F 0.431 -2.552 1.920", "O 2.332 -1.539 -2.478", "O -2.623 1.850 0.257", "O -1.397 1.149 2.568", "H 1.062 1.044 0.744", "H -1.557 1.826 -0.882", "H -1.502 -2.464 1.144", "H 1.694 -1.936 -1.031", "H 3.301 -1.542 -2.445", "H 2.075 -0.590 -2.588", "H -2.192 1.593 1.117", "H -3.302 1.176 0.100", "H -0.599 0.649 2.272", "H -1.051 1.930 3.026"], "saddle 2": ["O 1.227 0.809 -2.634", "P 0.432 0.929 -1.368", "O 1.318 1.574 -0.207", "O -0.744 1.954 -1.635", "O -0.139 -0.374 -0.819", "P 0.402 -1.542 0.859", "O 0.900 -0.305 1.542", "O -1.166 -1.824 0.785", "O 1.293 -2.356 -0.127", "F 0.640 -2.623 2.070", "O 1.998 -1.777 -2.532", "O -2.343 2.283 0.403", "O -1.046 1.353 2.597", "H 1.274 0.972 0.594", "H -1.373 2.078 -0.849", "H -1.449 -2.499 1.428", "H 1.479 -2.042 -1.083", "H 1.488 -2.297 -3.172", "H 1.752 -0.828 -2.704", "H -1.886 1.941 1.216", "H -3.141 1.740 0.311", "H -0.330 0.760 2.271", "H -0.587 2.075 3.053"], "the products' complex": ["O 1.917 2.086 -2.510", "P 1.318 0.994 -1.715", "O 2.120 0.767 -0.375", "O -0.189 1.222 -1.304", "O 1.294 -0.357 -2.519", "P 0.428 -2.276 0.372", "O 1.126 -1.156 1.094", "O -1.118 -2.289 0.654", "O 0.752 -2.447 -1.078", "F 0.824 -3.617 1.120", "O -0.709 2.572 0.785", "O -2.287 -0.575 -0.887", "O -0.271 0.643 2.611", "H 1.763 0.033 0.222", "H -0.360 1.826 -0.482", "H -1.633 -1.621 0.076", "H 1.065 -1.187 -1.978", "H -0.552 1.904 1.509", "H -0.083 3.293 0.952", "H -2.951 -0.035 -0.430", "H -1.559 0.049 -1.110", "H -1.100 0.228 2.893", "H 0.205 -0.057 2.101"], "held point 1": ["O 0.373 0.241 1.709", "P 1.185 -0.962 1.045", "O 2.645 -0.590 1.114", "O 1.011 -2.219 2.005", "O 0.590 -1.280 -0.305", "P -2.433 -1.893 0.949", "O -2.226 -0.451 1.270", "O -1.598 -2.902 1.647", "O -3.461 -2.291 -0.029", "F 3.579 1.274 -0.040", "O -2.344 1.422 -0.749", "O -0.164 0.572 -1.831", "O 1.660 2.376 -1.607", "H 3.164 0.461 0.461", "H 0.087 -2.582 1.972", "H 2.387 2.003 -1.056", "H -0.608 0.115 1.629", "H -2.442 0.782 -0.006", "H -3.128 1.292 -1.306", "H 0.547 1.306 -1.763", "H 0.146 -0.203 -1.208", "H 2.069 2.593 -2.460", "H -1.039 0.935 -1.444"], "intermediate 2": ["O 0.140 0.828 1.033", "P 1.394 -0.149 0.949", "O 2.628 0.726 0.985", "O 1.419 -0.998 2.284", "O 1.239 -1.063 -0.246", "P -3.015 -0.756 -0.344", "O -4.349 -1.364 -0.199", "O -2.487 -0.395 -1.684", "O -2.180 -0.487 0.858", "F 3.065 2.287 -0.752", "O 0.071 -0.168 -2.252", "O 0.893 2.265 -2.369", "O -0.842 -2.327 2.516", "H 2.874 1.592 0.016", "H 0.584 -1.551 2.421", "H -1.437 -1.751 1.990", "H -0.738 0.372 0.915", "H -0.910 -0.203 -2.041", "H 0.574 -0.568 -1.412", "H 1.681 2.322 -1.779", "H 0.353 0.817 -2.311", "H -1.206 -2.313 3.415", "H 0.248 2.885 -1.994"], "saddle 3": ["O 2.461 -0.009 1.324", "P 1.617 -0.393 0.154", "O 2.549 -1.065 -0.940", "O 1.023 0.935 -0.492", "O 0.456 -1.356 0.420", "P -0.096 -0.851 -3.498", "O 1.145 -1.597 -3.172", "O -0.955 -1.254 -4.625", "O -0.458 0.327 -2.660", "F -1.038 1.294 2.937", "O -2.732 0.555 -1.067", "O 1.281 1.029 3.431", "O -1.694 -0.511 1.108", "H 2.068 -1.301 -1.782", "H -0.635 -0.919 0.772", "H -1.989 0.528 -1.709", "H 1.749 0.615 2.641", "H -1.521 0.193 1.785", "H 1.399 0.410 4.169", "H -0.017 1.169 3.160", "H 0.455 0.770 -1.293", "H -2.116 -0.063 0.310", "H -2.953 1.494 -0.974"], "intermediate 3": ["O 2.373 0.169 1.458", "P 1.655 -0.140 0.194", "O 2.688 -0.528 -0.928", "O 0.846 1.130 -0.283", "O 0.655 -1.337 0.253", "P 0.201 -0.259 -3.604", "O -0.377 0.699 -2.619", "O 1.498 -0.906 -3.282", "O -0.503 -0.546 -4.865", "F -1.315 0.787 3.165", "O -2.736 0.478 -1.103", "O 1.038 0.793 3.668", "O -1.693 -0.870 1.020", "H 2.279 -0.699 -1.827", "H -0.316 -1.136 0.591", "H -3.415 -0.023 -1.580", "H 1.558 0.544 2.850", "H -1.639 -0.247 1.777", "H 1.250 0.120 4.334", "H -0.308 0.779 3.384", "H 0.365 1.014 -1.153", "H -2.120 -0.368 0.278", "H -1.983 0.545 -1.729"], "held point 2": ["O -0.594 -1.230 2.293", "P -0.912 -0.470 0.974", "O -2.472 -0.473 0.951", "O -0.352 0.922 0.890", "O -0.366 -1.387 -0.178", "P -0.022 1.117 -2.852", "O 0.237 -0.294 -2.455", "O 0.936 1.820 -3.728", "O -1.254 1.793 -2.378", "F 1.693 1.610 -0.150", "O -3.428 0.754 -1.083", "O 1.892 -1.580 2.704", "O 3.059 -0.736 0.402", "H -2.886 0.032 0.156", "H -0.174 -0.940 -1.063", "H -2.645 1.125 -1.561", "H 2.350 -1.262 1.879", "H 2.632 0.107 0.143", "H 2.225 -1.016 3.420", "H 0.414 -1.367 2.487", "H 0.816 1.314 0.290", "H 2.818 -1.359 -0.300", "H -3.968 1.522 -0.841"]}, "run_times": ["search by a learned potential (OrbMol-v2) plus a model of solvation, 3 runs (10 to 23 atoms): 131 to 916 s each on 16 vCPUs (AMD EPYC, Intel Xeon).", "convergence of saddles, with the descents to their ends, by B3LYP-D4 in C-PCM water, in PySCF, 8 runs (23 atoms): 255 to 873 s each on 8 vCPUs (AMD EPYC, Intel Xeon).", "relaxation of the lowest candidates by B3LYP-D4 in C-PCM water, in PySCF, 7 runs (23 atoms): 94 to 836 s each on 8 vCPUs (AMD EPYC, Intel Xeon).", "vibrations by B3LYP-D4 in C-PCM water, in PySCF, 12 runs (13 to 23 atoms): 188 to 1,428 s each on 16 vCPUs (AMD EPYC, Intel Xeon).", "def2-TZVPD single points in PySCF, in four functionals in SMD water, and in ωB97M-V also in C-PCM and a vacuum, 18 runs (2 to 23 atoms): 11 to 1,317 s each on 4 vCPUs (AMD EPYC, Intel Xeon).", "relaxation of the lowest candidates by B3LYP-D4 in C-PCM water, in PySCF, 5 runs (2 to 13 atoms): 12 to 164 s each on 4 vCPUs (AMD EPYC, Intel Xeon).", "vibrations by B3LYP-D4 in C-PCM water, in PySCF, 4 runs (2 to 10 atoms): 7 to 79 s each on 4 vCPUs (AMD EPYC, Intel Xeon).", "search by a learned potential (OrbMol-v2) plus a model of solvation, 3 runs (2 to 8 atoms): 11 to 161 s each on 4 vCPUs (AMD EPYC)."]}